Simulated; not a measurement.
{"subject": "Diffusion of La as an interstitial, or on a site beside an interstitial Hf atom, at charge +3, along the (011) twin boundary of HfO2 (monoclinic)", "series": ["Interstitials diffusing along the (011) twin boundary of HfO2 (monoclinic), in which the moving element or its charge changes", "Diffusion of La as an interstitial, or on a site beside an interstitial Hf atom, at charge +3, along grain boundaries of HfO2 (monoclinic), in which the boundary changes"], "method": "Plane-wave PAW r²SCAN, at a cutoff of 540 eV, with no spin–orbit coupling, zero-point energy, tunnelling or entropy. The periodic cell has 324 sites and one defect, 9.5 Å from its images. Its size is fixed, as are the atoms at its second boundary, 17.1 Å away on one side and 15.7 Å on the other side. The perfect crystal's cell has 240 sites, and meshes that are about as dense. A learned potential proposed the defect's forms and the hops between them, some of several atoms at once, within about 4.5 Å of the boundary. An optimiser of ours then relaxed on r²SCAN's forces the forms that might be lowest, and the forms and saddles of the lowest routes, aiming at 0.03 eV/Å, on 2 k-points and with a Gaussian smearing of 0.01 eV. Those runs had no spin. For some lesser hop it found only a path that stays under the route's top, and no saddle. Hops in which atoms pass from site to site in a ring round the cell were left out. Each relaxed hop was traced from end to end, in steps that move no atom by more than about 0.7 Å, so a short one may have no points but its ends and its top. No frequencies were calculated. Each energy is a single point on 2 k-points, with a search for lower electronic states, extrapolated from a smearing of 0.01 eV. In the hybrids that search is the program's lighter one. The other methods are such single points on r²SCAN's deciding structures, on 2 k-points, scaled to their own volume of HfO2: HSE06 (510 eV, lengths × 1), DD-PBE0 (510 eV, lengths × 1.001) and PBEsol (510 eV, lengths × 0.9974). Lengths, charges and moments are r²SCAN's. DD-PBE0 is a dielectric-dependent hybrid, whose share of exact exchange, 0.22, is one over r²SCAN's electronic permittivity of the host. The cell's charge is fixed, on a uniform background, with no correction for its images. Levels are means over the k-points, counted from the perfect crystal's valence edge. One with little share near the defect is the host's. The cell's charge bends the bands, and so shifts them by tenths of an eV or more. A route is a chain of hops that carries La on without end, at least partly along the named direction, and its migration barrier is its highest point over that defect's lowest form. A guest and its vacancy or extra atom travel together, within about half the cell's width, so routes on which they part are left out. Of the host's atoms only Hf was sent from site to site, so forms and routes with antisites weren't sought, though any that turned up count. They could raise or lower the barrier. Each migration barrier counts from the lowest state in its own cell, so where the boundary binds the mover it can have a higher one than the crystal and still carry more.", "known_errors": "In random cases with a gap, a second search, twice as hard and on another potential, changed the easiest direction's value by 0.14 eV on average (10% of the mean value), and by over 0.1 eV in 2 of 12, and the other direction's by 0.05 eV on average (3% of the mean value), and by over 0.1 eV in 1 of 10. In tests, mostly of metals' grain boundaries, a new search in a cell of about twice the area changed the easiest direction's value by 0.15 eV on average (8% of the mean value), and by over 0.1 eV in 7 of 12, and the other direction's by 0.13 eV on average (6% of the mean value), and by over 0.1 eV in 3 of 11. One ordered boundary or interface at 0 K isn't a real one, which is more disordered and has many routes.", "lab_check": "This sort missed its lab check, of migration barriers in oxides. The mean error of r²SCAN was 2.69 eV for 6 measured activation energies, none in HfO₂ (75% of their size, with all of ours too low). Differences between movers in one oxide were off by 2.33 eV, or 166% of their measured size. A measured one can include the cost of forming the defect, which a migration barrier doesn't.", "clean_boundary": {"method": "r²SCAN", "crystal": "monoclinic", "disorientation_deg": 89.54, "energy_J_m2": 0.725, "excess_volume_A": -0.14, "roomiest_hole_radius_A": 2.13, "roomiest_hole_radius_in_the_bulk_A": 2.03, "repeat_in_coincidence_cells": 1, "found_by": "A search of 1,266 trials on interatomic potentials, ranked by the learned PET-MAD, varied the grains' slide, the boundary's number of atoms and its repeat, at the crystal's composition. r²SCAN relaxed the lowest candidates, and this is the lowest of those that ended soundly, or the simplest that ties with it. Another form lies within 3% of its energy.", "electron's_potential_in_the_upper_grain_over_the_lower_eV": -0.46, "parted_faces": "That work of separation is to the faces that its cut leaves. "}, "gap_of_the_perfect_crystal_eV": {"r²SCAN": 4.59, "HSE06": 5.68, "DD-PBE0": 6.15, "PBEsol": 4.0}, "doubts": ["Some of these results are doubtful; see the notes after them."], "in_the_perfect_crystal": [{"defect": "La as an interstitial, or on a site beside an interstitial Hf atom", "searched": {"PET-MAD": {"starts": 173, "forms": 38, "paths": 323}, "r²SCAN": {"forms": 24, "paths": 5, "further_tops_looked_at": 18}}, "forms": [{"form": "A", "La": {"neighbours_A": {"O": [2.24, 2.34, 2.4, 2.43, 2.44, 2.45, 2.49]}, "next_atom_beyond_those_A": 3.45, "Voronoi_volume_A3": 13.0, "from_the_nearest_Hf_site_A": 0.28, "Bader_charge_e": 2.18}, "Hf_atom_farthest_off_a_site": {"neighbours_A": {"O": [2.0, 2.03, 2.04, 2.08, 2.12, 2.13, 2.46]}, "next_atom_beyond_those_A": 2.87, "Voronoi_volume_A3": 8.7, "from_the_nearest_Hf_site_A": 1.93}, "La_to_that_A": 4.2, "host_atoms_well_off_their_sites": 2, "levels": {"r²SCAN": {"highest_filled": {"eV": -0.02, "share_near_the_defect": 0.17}, "lowest_empty": {"eV": 3.99, "share_near_the_defect": 0.69}}, "HSE06": {"highest_filled": {"eV": -0.01, "share_near_the_defect": 0.19}, "lowest_empty": {"eV": 5.03, "share_near_the_defect": 0.7}}}, "over_the_lowest_form_eV": {"r²SCAN": 0.0}}, {"form": "B", "La": {"neighbours_A": {"O": [2.18, 2.2, 2.23, 2.46, 2.48, 2.52, 2.56], "Hf": [2.69]}, "next_atom_beyond_those_A": 3.14, "Voronoi_volume_A3": 12.0, "from_the_nearest_Hf_site_A": 0.61, "Bader_charge_e": 2.01}, "Hf_atom_farthest_off_a_site": {"neighbours_A": {"O": [1.99, 1.99, 2.06, 2.08, 2.1]}, "next_atom_beyond_those_A": 2.4, "Voronoi_volume_A3": 9.0, "from_the_nearest_Hf_site_A": 2.09}, "La_to_that_A": 2.69, "host_atoms_well_off_their_sites": 1, "levels": {"r²SCAN": {"highest_filled": {"eV": -0.02, "share_near_the_defect": 0.02}, "lowest_empty": {"eV": 3.63, "share_near_the_defect": 0.86}}}, "over_the_lowest_form_eV": {"r²SCAN": 0.96}}, {"form": "C", "La": {"neighbours_A": {"O": [2.17, 2.2, 2.29, 2.3, 2.32]}, "next_atom_beyond_those_A": 2.64, "Voronoi_volume_A3": 11.5, "from_the_nearest_Hf_site_A": 2.22, "Bader_charge_e": 1.87}, "levels": {"r²SCAN": {"highest_filled": {"eV": -0.02, "share_near_the_defect": 0.02}, "lowest_empty": {"eV": 3.47, "share_near_the_defect": 0.78}}}, "over_the_lowest_form_eV": {"r²SCAN": 1.56}}, {"form": "D", "La": {"neighbours_A": {"O": [2.11, 2.2, 2.36, 2.45, 2.5, 2.61], "Hf": [2.67]}, "next_atom_beyond_those_A": 2.91, "Voronoi_volume_A3": 12.5, "from_the_nearest_Hf_site_A": 2.07, "Bader_charge_e": 1.96}, "host_atoms_well_off_their_sites": 1, "levels": {"r²SCAN": {"highest_filled": {"eV": -0.04, "share_near_the_defect": 0.02}, "lowest_empty": {"eV": 4.08, "share_near_the_defect": 0.76}}}, "over_the_lowest_form_eV": {"r²SCAN": 1.81}}], "main_hops": [{"hop": 1, "between_forms": ["B", "D"], "atoms_that_move_A": [["La", 2.08]], "La_at_the_top": {"neighbours_A": {"O": [2.12, 2.19, 2.2]}, "next_atom_beyond_those_A": 2.59, "Voronoi_volume_A3": 13.4, "Bader_charge_e": 1.95}, "levels": {"r²SCAN": {"highest_filled": {"eV": -0.04, "share_near_the_defect": 0.03}, "lowest_empty": {"eV": 3.54, "share_near_the_defect": 0.83}}}, "top_over_its_two_ends_eV": {"r²SCAN": [1.51, 0.65]}, "top_over_the_lowest_form_eV": {"r²SCAN": 2.46}}, {"hop": 2, "between_forms": ["D", "C"], "atoms_that_move_A": [["Hf", 1.7]], "Hf_at_the_top": {"neighbours_A": {"O": [1.92, 1.95, 2.05, 2.09, 2.2]}, "next_atom_beyond_those_A": 2.62, "Voronoi_volume_A3": 10.1, "Bader_charge_e": 2.64}, "levels": {"r²SCAN": {"highest_filled": {"eV": -0.03, "share_near_the_defect": 0.03}, "lowest_empty": {"eV": 3.66, "share_near_the_defect": 0.82}}, "HSE06": {"highest_filled": {"eV": -0.03, "share_near_the_defect": 0.03}, "lowest_empty": {"eV": 4.69, "share_near_the_defect": 0.82}}}, "top_over_its_two_ends_eV": {"r²SCAN": [0.73, 0.98]}, "top_over_the_lowest_form_eV": {"r²SCAN": 2.54}}], "lowest_route_in_any_direction": {"hops_in_a_repeat": 8, "repeat_A": 7.28, "highest_hop": 2, "migration_barrier_eV": {"r²SCAN": 2.54, "HSE06": 2.61, "DD-PBE0": 2.61, "PBEsol": 2.36}}}], "at_the_boundary": [{"defect": "La as an interstitial, or on a site beside an interstitial Hf atom", "searched": {"PET-MAD": {"starts": 313, "forms": 157, "paths": 332}, "r²SCAN": {"forms": 46, "paths": 7, "further_tops_looked_at": 20}}, "forms": [{"form": "A", "La": {"height_A": 0.34, "neighbours_A": {"O": [2.34, 2.41, 2.42, 2.43, 2.46, 2.58, 2.67]}, "next_atom_beyond_those_A": 2.95, "Voronoi_volume_A3": 13.2, "from_the_nearest_Hf_site_A": 0.67, "Bader_charge_e": 2.18}, "Hf_atom_farthest_off_a_site": {"height_A": 0.33, "neighbours_A": {"O": [2.04, 2.09, 2.12, 2.17, 2.19, 2.24, 2.27, 2.3]}, "next_atom_beyond_those_A": 2.89, "Voronoi_volume_A3": 8.6, "from_the_nearest_Hf_site_A": 2.33}, "La_to_that_A": 3.98, "host_atoms_well_off_their_sites": 2, "levels": {"r²SCAN": {"highest_filled": {"eV": 0.46, "share_near_the_defect": 0.0}, "lowest_empty": {"eV": 3.35, "share_near_the_defect": 0.78}}, "HSE06": {"highest_filled": {"eV": 0.49, "share_near_the_defect": 0.0}, "lowest_empty": {"eV": 4.35, "share_near_the_defect": 0.78}}}, "over_the_lowest_form_eV": {"r²SCAN": 0.0}}, {"form": "B", "La": {"height_A": 0.35, "neighbours_A": {"O": [2.34, 2.4, 2.42, 2.43, 2.45, 2.58, 2.67, 2.94, 2.97]}, "next_atom_beyond_those_A": 3.28, "Voronoi_volume_A3": 13.1, "from_the_nearest_Hf_site_A": 0.68, "Bader_charge_e": 2.17}, "Hf_atom_farthest_off_a_site": {"height_A": 0.32, "neighbours_A": {"O": [2.07, 2.09, 2.17, 2.19, 2.21, 2.21, 2.25, 2.26]}, "next_atom_beyond_those_A": 2.85, "Voronoi_volume_A3": 8.6, "from_the_nearest_Hf_site_A": 2.36}, "La_to_that_A": 3.95, "host_atoms_well_off_their_sites": 2, "levels": {"r²SCAN": {"highest_filled": {"eV": 0.47, "share_near_the_defect": 0.0}, "lowest_empty": {"eV": 3.22, "share_near_the_defect": 0.8}}}, "over_the_lowest_form_eV": {"r²SCAN": 0.08}}, {"form": "C", "La": {"height_A": 0.12, "neighbours_A": {"O": [2.22, 2.32, 2.32, 2.38, 2.47, 2.47, 2.5]}, "next_atom_beyond_those_A": 2.92, "Voronoi_volume_A3": 12.3, "from_the_nearest_Hf_site_A": 0.43, "Bader_charge_e": 2.05}, "Hf_atom_farthest_off_a_site": {"height_A": 2.16, "neighbours_A": {"O": [1.96, 2.04, 2.04, 2.05, 2.1, 2.11]}, "next_atom_beyond_those_A": 2.86, "Voronoi_volume_A3": 8.7, "from_the_nearest_Hf_site_A": 2.34}, "La_to_that_A": 2.92, "host_atoms_well_off_their_sites": 1, "levels": {"r²SCAN": {"highest_filled": {"eV": 0.45, "share_near_the_defect": 0.0}, "lowest_empty": {"eV": 3.57, "share_near_the_defect": 0.84}}}, "over_the_lowest_form_eV": {"r²SCAN": 2.67}}, {"form": "D", "La": {"height_A": 0.69, "neighbours_A": {"O": [2.12, 2.26, 2.27, 2.34, 2.46]}, "next_atom_beyond_those_A": 2.75, "Voronoi_volume_A3": 12.3, "from_the_nearest_Hf_site_A": 1.81, "Bader_charge_e": 1.92}, "host_atoms_well_off_their_sites": 2, "levels": {"r²SCAN": {"highest_filled": {"eV": 0.5, "share_near_the_defect": 0.0}, "lowest_empty": {"eV": 3.54, "share_near_the_defect": 0.59}}}, "over_the_lowest_form_eV": {"r²SCAN": 4.75}}], "main_hops": [{"hop": 1, "between_forms": ["one that isn't listed", "D"], "atoms_that_move_A": [["O", 2.01], ["O", 1.16]], "O_at_the_top": {"height_A": 0.09, "neighbours_A": {"Hf": [1.97], "La": [2.07]}, "next_atom_beyond_those_A": 2.41, "Voronoi_volume_A3": 12.9, "Bader_charge_e": -1.24}, "levels": {"r²SCAN": {"highest_filled": {"eV": 0.49, "share_near_the_defect": 0.0}, "lowest_empty": {"eV": 3.63, "share_near_the_defect": 0.71}}, "HSE06": {"highest_filled": {"eV": 0.52, "share_near_the_defect": 0.0}, "lowest_empty": {"eV": 4.64, "share_near_the_defect": 0.72}}}, "top_over_the_lowest_form_eV": {"r²SCAN": 4.84}}, {"hop": 2, "between_forms": ["D", "C"], "atoms_that_move_A": [["Hf", 2.25], ["La", 1.83], ["O", 1.11], ["Hf", 0.92], ["O", 0.81]], "La_at_the_top": {"height_A": 0.39, "neighbours_A": {"O": [2.09, 2.25, 2.26]}, "next_atom_beyond_those_A": 2.49, "Voronoi_volume_A3": 12.2, "Bader_charge_e": 1.92}, "levels": {"r²SCAN": {"highest_filled": {"eV": 0.46, "share_near_the_defect": 0.0}, "lowest_empty": {"eV": 3.59, "share_near_the_defect": 0.83}}, "HSE06": {"highest_filled": {"eV": 0.49, "share_near_the_defect": 0.0}, "lowest_empty": {"eV": 4.57, "share_near_the_defect": 0.84}}}, "top_over_its_two_ends_eV": {"r²SCAN": [0.13, 2.21]}, "top_over_the_lowest_form_eV": {"r²SCAN": 4.88}}], "lowest_route_along_[100]": {"hops_in_a_repeat": 13, "repeat_A": {"[100]": 0.87, "normal to [100]": 7.36}, "highest_hop": 2, "migration_barrier_eV": {"r²SCAN": 4.88, "HSE06": 4.98, "DD-PBE0": 4.94, "PBEsol": 4.59}}, "lowest_route_along_the_normal_to_[100]": {"hops_in_a_repeat": 13, "repeat_A": {"[100]": 0.87, "normal to [100]": 7.36}, "highest_hop": 2, "migration_barrier_eV": {"r²SCAN": 4.88, "HSE06": 4.98, "DD-PBE0": 4.94, "PBEsol": 4.59}}}], "result": {"in the perfect crystal": {"migration_barrier_eV": {"r²SCAN": 2.54, "HSE06": 2.61, "DD-PBE0": 2.61, "PBEsol": 2.36}}, "along [100]": {"migration_barrier_eV": {"r²SCAN": 4.88, "HSE06": 4.98, "DD-PBE0": 4.94, "PBEsol": 4.59}}, "along the normal to [100]": {"migration_barrier_eV": {"r²SCAN": 4.88, "HSE06": 4.98, "DD-PBE0": 4.94, "PBEsol": 4.59}}, "easiest_direction_less_the_perfect_crystal_eV": {"r²SCAN": 2.34, "HSE06": 2.37, "DD-PBE0": 2.34, "PBEsol": 2.23}, "agreement": "The methods agree on the sign. In r²SCAN, HSE06, DD-PBE0 and PBEsol the migration barrier is higher along the boundary. They span 0.14 eV, or 6% of the largest. A charged cell gives no segregation energy, so this doesn't say whether the boundary carries more or less than the crystal. A barrier can be higher only because the defect is bound.", "log10_rates": {"about": "The common logarithm of (kT/h) exp(−E/kT), per second, with that migration barrier as E. The prefactor is assumed, and entropies and correlation are left out, so it may be off by a few powers of ten. It's for a defect that is already there.", "at_400_C": {"easiest direction": {"r²SCAN": -23.4, "HSE06": -24.1, "DD-PBE0": -23.8, "PBEsol": -21.2, "spread": 2.9}, "perfect crystal": {"r²SCAN": -5.9, "HSE06": -6.4, "DD-PBE0": -6.4, "PBEsol": -4.5, "spread": 1.9}}, "at_1000_C": {"easiest direction": {"r²SCAN": -5.9, "HSE06": -6.3, "DD-PBE0": -6.1, "PBEsol": -4.7, "spread": 1.6}, "perfect crystal": {"r²SCAN": 3.4, "HSE06": 3.1, "DD-PBE0": 3.1, "PBEsol": 4.1, "spread": 1.0}}}}, "structures": {"of": "La as an interstitial, or on a site beside an interstitial Hf atom, at the boundary, relaxed in r²SCAN", "cell_A": [[9.3556, -7.3571, 0.0], [5.9847, 7.3571, 0.0], [-0.0218, 0.1695, 32.8333]], "boundary_at_z_A": 16.42, "symbols": "O O O O O O O O O O O O O O O O O O O O O O O O O O O Hf Hf Hf Hf Hf Hf Hf Hf Hf Hf Hf Hf O O O O O O O O O O O O O O O O O O O O O O O O O O O O O O O O O O O O O O O O O O O O O O O O O O O O O O O O O O O O O O O O O O O O O O O O O O O O O O O O O O O O O O O O O O O O O O O O O O O O O O O O O O O O O O O O O O O O O O O O O O O O O O O O O O O O O O O O O O O O O O O O O O O O O O O O O O O O O O O O O O O O O O O O O O O O O O O O O O O O O O O O O O O O O Hf Hf Hf Hf Hf Hf Hf Hf Hf Hf Hf Hf Hf Hf Hf Hf Hf Hf Hf Hf Hf Hf Hf Hf Hf Hf Hf Hf Hf Hf Hf Hf Hf Hf Hf Hf Hf Hf Hf Hf Hf Hf Hf Hf Hf Hf Hf Hf Hf Hf Hf Hf Hf Hf Hf Hf Hf Hf Hf Hf Hf Hf Hf Hf Hf Hf Hf Hf Hf Hf Hf Hf Hf Hf Hf Hf Hf Hf Hf Hf Hf Hf Hf Hf Hf Hf Hf Hf Hf Hf Hf Hf Hf Hf Hf Hf La", "lowest_form_A": [[0.29, 0.62, 0.23], [1.7, 5.39, 1.12], [0.68, 0.89, 30.3], [4.06, 4.68, 30.62], [3.3, 1.21, 30.68], [1.67, 5.6, 31.04], [1.12, 3.09, 32.28], [4.02, 6.58, 32.41], [3.61, 2.86, 32.51], [5.4, 0.62, 0.23], [6.82, 5.39, 1.12], [5.79, 0.89, 30.3], [9.18, 4.68, 30.62], [8.42, 1.21, 30.68], [6.78, 5.6, 31.04], [6.23, 3.09, 32.28], [9.13, 6.58, 32.41], [8.73, 2.86, 32.51], [10.51, 0.62, 0.23], [11.93, 5.39, 1.12], [10.91, 0.89, 30.3], [14.29, 4.68, 30.62], [13.53, 1.21, 30.68], [11.9, 5.6, 31.04], [11.35, 3.09, 32.28], [14.25, 6.58, 32.41], [13.84, 2.86, 32.51], [5.15, 6.66, 30.52], [4.84, 2.72, 30.76], [2.14, 1.22, 32.44], [2.81, 4.78, 32.51], [10.27, 6.66, 30.52], [9.95, 2.72, 30.76], [7.25, 1.22, 32.44], [7.92, 4.78, 32.51], [15.38, 6.66, 30.52], [15.07, 2.72, 30.76], [12.37, 1.22, 32.44], [13.04, 4.78, 32.51], [3.03, 0.94, 1.43], [4.08, 4.46, 1.45], [1.39, 2.92, 2.3], [0.19, 0.62, 2.69], [3.57, 6.49, 3.19], [3.67, 2.71, 3.36], [0.76, 5.44, 3.46], [0.98, 1.93, 4.9], [3.16, 4.63, 4.99], [3.23, 0.8, 5.14], [1.4, 6.7, 5.95], [5.44, 4.35, 6.03], [2.74, 2.87, 6.9], [3.67, 6.4, 7.05], [5.02, 1.8, 7.2], [0.97, 5.53, 8.49], [2.3, 0.96, 8.65], [3.24, 4.49, 8.82], [0.5, 3.0, 9.67], [4.58, 0.64, 9.7], [2.72, 6.52, 10.59], [2.81, 2.72, 10.68], [5.05, 5.52, 10.95], [5.24, 1.87, 12.16], [2.31, 4.58, 12.36], [2.37, 0.84, 12.4], [5.42, 6.61, 13.69], [4.53, 4.25, 13.58], [1.69, 2.75, 14.2], [2.78, 6.37, 14.29], [4.33, 1.79, 14.45], [6.54, 7.69, 16.03], [2.31, 4.27, 16.12], [2.62, 1.38, 16.25], [5.24, 4.61, 16.15], [4.51, 2.19, 17.57], [2.69, 6.38, 17.88], [1.61, 2.77, 18.1], [5.36, 6.63, 18.38], [4.65, 4.33, 18.97], [2.36, 0.84, 19.74], [2.28, 4.67, 19.78], [5.11, 1.69, 19.96], [5.13, 5.75, 21.25], [2.79, 2.77, 21.43], [2.74, 6.58, 21.6], [0.41, 3.09, 22.29], [4.64, 0.71, 22.6], [3.22, 4.57, 23.31], [2.31, 1.09, 23.5], [0.86, 5.44, 23.66], [5.12, 2.11, 24.94], [3.65, 6.49, 25.11], [2.76, 2.99, 25.3], [1.29, 6.84, 25.97], [5.56, 4.46, 26.35], [3.22, 0.96, 26.98], [3.19, 4.85, 27.16], [0.83, 1.78, 27.34], [0.89, 6.01, 28.66], [3.69, 2.88, 28.76], [3.63, 6.73, 28.96], [1.3, 3.27, 29.53], [8.14, 0.94, 1.43], [9.2, 4.46, 1.45], [6.51, 2.92, 2.3], [5.3, 0.62, 2.69], [8.68, 6.49, 3.19], [8.79, 2.71, 3.36], [5.87, 5.45, 3.47], [6.1, 1.94, 4.9], [8.27, 4.63, 4.99], [8.35, 0.8, 5.14], [6.5, 6.7, 5.97], [10.56, 4.35, 6.02], [7.85, 2.86, 6.9], [8.78, 6.39, 7.02], [10.12, 1.8, 7.21], [6.04, 5.51, 8.51], [7.42, 0.96, 8.66], [8.35, 4.5, 8.79], [5.62, 3.02, 9.66], [9.68, 0.64, 9.74], [7.86, 6.53, 10.54], [7.92, 2.74, 10.69], [10.14, 5.45, 10.82], [10.34, 1.89, 12.22], [7.38, 4.65, 12.34], [7.52, 0.83, 12.42], [10.76, 6.71, 13.29], [9.62, 4.37, 13.4], [7.04, 2.86, 14.26], [7.93, 6.48, 14.18], [9.26, 1.78, 14.52], [10.56, 6.28, 15.96], [7.69, 4.76, 16.05], [6.94, 0.9, 16.1], [10.31, 3.83, 16.08], [9.32, 1.81, 17.58], [7.85, 6.41, 17.97], [7.11, 2.88, 17.92], [10.55, 6.78, 18.56], [9.69, 4.34, 18.83], [7.47, 0.84, 19.66], [7.41, 4.68, 19.85], [10.23, 1.64, 19.94], [10.23, 5.67, 21.29], [7.9, 2.74, 21.44], [7.87, 6.59, 21.65], [5.54, 3.09, 22.31], [9.77, 0.71, 22.62], [8.33, 4.56, 23.33], [7.42, 1.08, 23.49], [5.96, 5.43, 23.67], [10.23, 2.12, 24.94], [8.77, 6.49, 25.11], [7.87, 2.98, 25.3], [6.4, 6.84, 25.97], [10.68, 4.46, 26.35], [8.33, 0.96, 26.98], [8.3, 4.84, 27.16], [5.95, 1.78, 27.34], [6.0, 6.01, 28.66], [8.8, 2.88, 28.76], [8.74, 6.73, 28.96], [6.41, 3.27, 29.53], [13.26, 0.94, 1.43], [14.31, 4.46, 1.45], [11.62, 2.92, 2.31], [10.42, 0.62, 2.69], [13.8, 6.49, 3.19], [13.9, 2.71, 3.36], [10.98, 5.44, 3.47], [11.21, 1.93, 4.91], [13.39, 4.62, 4.99], [13.46, 0.79, 5.14], [11.62, 6.7, 5.95], [15.68, 4.35, 6.02], [12.96, 2.85, 6.9], [13.9, 6.39, 7.02], [15.25, 1.83, 7.2], [11.18, 5.52, 8.48], [12.51, 0.95, 8.7], [13.46, 4.48, 8.78], [10.73, 2.99, 9.68], [14.83, 0.63, 9.63], [12.95, 6.53, 10.53], [13.02, 2.71, 10.71], [15.21, 5.41, 10.79], [15.27, 1.66, 12.12], [12.48, 4.64, 12.33], [12.6, 0.81, 12.53], [15.92, 6.69, 13.05], [14.81, 4.35, 13.33], [12.1, 2.9, 14.21], [13.1, 6.41, 14.26], [14.48, 1.97, 14.72], [15.86, 6.59, 15.55], [12.66, 4.75, 16.03], [11.84, 1.12, 16.11], [15.17, 4.27, 16.25], [14.46, 1.92, 17.46], [12.93, 6.35, 17.9], [12.11, 2.95, 17.97], [15.56, 6.66, 18.38], [14.87, 4.3, 19.01], [12.57, 0.84, 19.61], [12.5, 4.67, 19.86], [15.2, 1.52, 20.06], [15.35, 5.74, 21.25], [13.0, 2.72, 21.45], [12.97, 6.59, 21.63], [10.64, 3.08, 22.3], [14.91, 0.7, 22.69], [13.46, 4.56, 23.32], [12.53, 1.07, 23.48], [11.1, 5.44, 23.68], [15.36, 2.14, 24.95], [13.88, 6.49, 25.11], [12.98, 2.98, 25.3], [11.52, 6.84, 25.97], [15.79, 4.47, 26.35], [13.45, 0.96, 26.98], [13.42, 4.84, 27.16], [11.06, 1.78, 27.34], [11.12, 6.01, 28.66], [13.91, 2.88, 28.76], [13.85, 6.73, 28.96], [11.52, 3.27, 29.53], [4.78, 2.35, 1.46], [5.19, 6.48, 1.64], [2.53, 4.56, 2.94], [2.06, 1.16, 3.32], [4.76, 6.12, 5.03], [4.31, 2.75, 5.38], [1.65, 0.92, 6.6], [2.1, 4.9, 6.88], [3.88, 2.45, 8.72], [4.29, 6.41, 9.05], [1.65, 4.58, 10.25], [1.22, 1.21, 10.48], [3.78, 6.1, 12.43], [3.46, 2.69, 12.66], [0.72, 0.81, 13.72], [1.16, 5.04, 14.26], [3.91, 3.02, 15.9], [1.2, 4.91, 17.93], [0.83, 2.5, 16.09], [0.72, 0.8, 18.42], [3.44, 2.74, 19.43], [3.83, 6.14, 19.75], [1.23, 1.27, 21.64], [1.63, 4.64, 21.88], [4.32, 6.51, 23.1], [3.88, 2.55, 23.42], [2.09, 5.02, 25.24], [1.64, 1.03, 25.55], [4.33, 2.91, 26.77], [4.76, 6.3, 27.09], [2.13, 1.43, 28.88], [2.51, 4.84, 29.18], [9.89, 2.35, 1.46], [10.3, 6.48, 1.64], [7.64, 4.56, 2.95], [7.17, 1.16, 3.32], [9.88, 6.11, 5.02], [9.42, 2.75, 5.38], [6.77, 0.91, 6.61], [7.21, 4.9, 6.89], [8.99, 2.45, 8.74], [9.43, 6.41, 9.0], [6.76, 4.59, 10.25], [6.34, 1.22, 10.53], [9.04, 6.14, 12.32], [8.58, 2.73, 12.67], [6.06, 0.89, 13.94], [6.45, 4.81, 14.22], [8.54, 2.82, 16.06], [8.63, 6.74, 16.08], [6.4, 4.79, 17.95], [5.99, 0.92, 18.15], [8.58, 2.72, 19.46], [9.02, 6.15, 19.8], [6.32, 1.27, 21.57], [6.76, 4.65, 21.89], [9.44, 6.5, 23.13], [8.99, 2.53, 23.42], [7.2, 5.02, 25.25], [6.76, 1.03, 25.54], [9.44, 2.91, 26.77], [9.88, 6.3, 27.1], [7.24, 1.43, 28.87], [7.63, 4.84, 29.18], [15.0, 2.35, 1.46], [15.42, 6.48, 1.64], [12.76, 4.56, 2.94], [12.28, 1.16, 3.33], [14.99, 6.12, 5.02], [14.53, 2.76, 5.38], [11.88, 0.91, 6.63], [12.33, 4.9, 6.87], [14.08, 2.43, 8.73], [14.54, 6.41, 9.01], [11.9, 4.57, 10.25], [11.43, 1.2, 10.6], [14.09, 6.11, 12.31], [13.58, 2.8, 12.71], [10.95, 0.82, 14.02], [11.31, 4.95, 14.34], [13.05, 2.78, 16.08], [13.96, 6.43, 16.1], [11.23, 4.96, 17.67], [11.0, 0.87, 18.12], [13.59, 2.8, 19.45], [14.03, 6.1, 19.77], [11.44, 1.26, 21.57], [11.88, 4.62, 21.89], [14.54, 6.52, 23.1], [14.1, 2.53, 23.43], [12.32, 5.02, 25.25], [11.87, 1.03, 25.54], [14.56, 2.92, 26.78], [14.99, 6.3, 27.09], [12.36, 1.43, 28.87], [12.74, 4.84, 29.18], [4.24, 6.83, 16.07]], "top_of_the_easiest_route_A": [[0.29, 0.62, 0.23], [1.7, 5.39, 1.12], [0.68, 0.89, 30.3], [4.06, 4.68, 30.62], [3.3, 1.21, 30.68], [1.67, 5.6, 31.04], [1.12, 3.09, 32.28], [4.02, 6.58, 32.41], [3.61, 2.86, 32.51], [5.4, 0.62, 0.23], [6.82, 5.39, 1.12], [5.79, 0.89, 30.3], [9.18, 4.68, 30.62], [8.42, 1.21, 30.68], [6.78, 5.6, 31.04], [6.23, 3.09, 32.28], [9.13, 6.58, 32.41], [8.73, 2.86, 32.51], [10.51, 0.62, 0.23], [11.93, 5.39, 1.12], [10.91, 0.89, 30.3], [14.29, 4.68, 30.62], [13.53, 1.21, 30.68], [11.9, 5.6, 31.04], [11.35, 3.09, 32.28], [14.25, 6.58, 32.41], [13.84, 2.86, 32.51], [5.15, 6.66, 30.52], [4.84, 2.72, 30.76], [2.14, 1.22, 32.44], [2.81, 4.78, 32.51], [10.27, 6.66, 30.52], [9.95, 2.72, 30.76], [7.25, 1.22, 32.44], [7.92, 4.78, 32.51], [15.38, 6.66, 30.52], [15.07, 2.72, 30.76], [12.37, 1.22, 32.44], [13.04, 4.78, 32.51], [3.03, 0.95, 1.43], [4.08, 4.46, 1.45], [1.39, 2.93, 2.31], [0.19, 0.62, 2.7], [3.57, 6.5, 3.2], [3.67, 2.72, 3.37], [0.76, 5.45, 3.47], [0.99, 1.94, 4.91], [3.16, 4.64, 5.0], [3.23, 0.81, 5.15], [1.4, 6.71, 5.97], [5.45, 4.36, 6.04], [2.75, 2.88, 6.92], [3.67, 6.41, 7.06], [5.02, 1.82, 7.24], [0.97, 5.56, 8.52], [2.31, 1.0, 8.68], [3.25, 4.52, 8.83], [0.51, 3.03, 9.68], [4.56, 0.66, 9.78], [2.75, 6.55, 10.62], [2.79, 2.8, 10.74], [5.06, 5.54, 10.96], [5.2, 1.94, 12.28], [2.36, 4.68, 12.46], [2.4, 0.88, 12.4], [5.61, 6.68, 13.53], [4.63, 4.38, 13.59], [1.75, 2.78, 14.15], [3.04, 6.43, 14.55], [4.06, 1.94, 14.66], [5.64, 6.11, 16.24], [1.87, 4.26, 16.05], [1.44, 0.71, 16.06], [5.97, 3.5, 16.15], [4.07, 1.84, 17.42], [2.98, 6.45, 17.56], [1.74, 2.71, 17.98], [5.66, 6.57, 18.83], [4.59, 4.3, 18.57], [2.36, 0.82, 19.7], [2.31, 4.67, 19.68], [5.11, 1.73, 19.87], [5.03, 5.56, 21.23], [2.78, 2.77, 21.37], [2.75, 6.56, 21.56], [0.42, 3.08, 22.27], [4.64, 0.71, 22.57], [3.21, 4.55, 23.3], [2.31, 1.08, 23.46], [0.87, 5.41, 23.63], [5.11, 2.09, 24.93], [3.66, 6.47, 25.08], [2.76, 2.98, 25.29], [1.29, 6.82, 25.95], [5.56, 4.46, 26.32], [3.22, 0.95, 26.98], [3.19, 4.84, 27.15], [0.84, 1.77, 27.33], [0.89, 6.0, 28.66], [3.69, 2.88, 28.76], [3.63, 6.73, 28.96], [1.3, 3.27, 29.52], [8.14, 0.95, 1.43], [9.2, 4.46, 1.45], [6.5, 2.93, 2.32], [5.3, 0.62, 2.7], [8.69, 6.5, 3.2], [8.78, 2.72, 3.37], [5.87, 5.46, 3.48], [6.1, 1.94, 4.92], [8.28, 4.64, 5.0], [8.34, 0.8, 5.15], [6.5, 6.72, 5.98], [10.56, 4.36, 6.03], [7.85, 2.87, 6.91], [8.78, 6.42, 7.04], [10.12, 1.8, 7.23], [6.04, 5.52, 8.52], [7.4, 0.98, 8.7], [8.35, 4.51, 8.79], [5.61, 3.03, 9.73], [9.68, 0.65, 9.77], [7.86, 6.56, 10.53], [7.92, 2.77, 10.71], [10.1, 5.39, 10.77], [10.38, 1.9, 12.28], [7.45, 4.69, 12.34], [7.53, 0.87, 12.43], [10.93, 6.78, 12.93], [9.7, 4.46, 13.41], [7.08, 2.82, 14.11], [8.08, 6.5, 14.22], [9.34, 1.95, 14.63], [10.82, 6.85, 15.37], [7.8, 4.72, 15.94], [6.97, 0.94, 16.16], [10.12, 4.58, 16.37], [9.41, 1.92, 17.5], [7.98, 6.38, 17.89], [7.14, 2.84, 18.09], [10.52, 6.72, 18.4], [9.83, 4.29, 19.08], [7.45, 0.8, 19.67], [7.45, 4.68, 19.83], [10.27, 1.54, 19.89], [10.27, 5.76, 21.28], [7.9, 2.72, 21.43], [7.86, 6.57, 21.62], [5.55, 3.06, 22.3], [9.77, 0.7, 22.62], [8.34, 4.56, 23.31], [7.42, 1.07, 23.47], [5.98, 5.45, 23.64], [10.24, 2.12, 24.92], [8.77, 6.49, 25.1], [7.87, 2.98, 25.29], [6.41, 6.83, 25.96], [10.68, 4.46, 26.35], [8.33, 0.95, 26.97], [8.3, 4.84, 27.15], [5.95, 1.78, 27.33], [6.0, 6.0, 28.66], [8.8, 2.87, 28.75], [8.74, 6.73, 28.96], [6.41, 3.27, 29.53], [13.26, 0.95, 1.43], [14.31, 4.46, 1.45], [11.62, 2.93, 2.32], [10.42, 0.62, 2.7], [13.8, 6.49, 3.2], [13.9, 2.72, 3.37], [10.99, 5.45, 3.47], [11.21, 1.93, 4.92], [13.4, 4.63, 5.0], [13.46, 0.8, 5.15], [11.62, 6.71, 5.96], [15.68, 4.36, 6.04], [12.96, 2.86, 6.91], [13.9, 6.41, 7.05], [15.25, 1.83, 7.22], [11.2, 5.56, 8.49], [12.52, 0.96, 8.71], [13.47, 4.49, 8.81], [10.75, 2.99, 9.68], [14.83, 0.66, 9.7], [12.96, 6.55, 10.54], [13.02, 2.71, 10.74], [15.22, 5.43, 10.84], [15.34, 1.79, 12.2], [12.55, 4.68, 12.31], [12.61, 0.83, 12.6], [16.0, 6.71, 13.07], [14.77, 4.35, 13.49], [12.22, 3.05, 14.27], [13.18, 6.5, 14.24], [14.36, 1.67, 14.76], [15.88, 6.61, 15.54], [12.49, 4.87, 16.02], [11.88, 1.27, 16.07], [14.81, 4.41, 16.52], [14.34, 1.55, 17.37], [12.97, 6.4, 17.93], [12.26, 2.97, 17.92], [15.68, 6.64, 18.4], [14.89, 4.24, 19.09], [12.59, 0.78, 19.57], [12.53, 4.68, 19.88], [15.31, 1.66, 19.93], [15.38, 5.75, 21.25], [12.99, 2.69, 21.43], [12.99, 6.58, 21.64], [10.62, 3.07, 22.24], [14.87, 0.68, 22.55], [13.45, 4.54, 23.3], [12.54, 1.05, 23.47], [11.08, 5.42, 23.67], [15.34, 2.09, 24.92], [13.88, 6.47, 25.1], [12.98, 2.97, 25.28], [11.52, 6.83, 25.97], [15.78, 4.45, 26.33], [13.44, 0.95, 26.96], [13.42, 4.84, 27.16], [11.06, 1.76, 27.33], [11.12, 6.01, 28.66], [13.91, 2.87, 28.75], [13.86, 6.73, 28.96], [11.52, 3.27, 29.52], [4.78, 2.35, 1.46], [5.19, 6.49, 1.64], [2.53, 4.57, 2.95], [2.06, 1.17, 3.33], [4.77, 6.13, 5.04], [4.31, 2.76, 5.4], [1.66, 0.94, 6.63], [2.1, 4.92, 6.9], [3.88, 2.47, 8.77], [4.3, 6.44, 9.07], [1.66, 4.63, 10.28], [1.23, 1.26, 10.53], [3.89, 6.17, 12.47], [3.45, 2.79, 12.75], [0.84, 0.89, 13.82], [1.14, 5.01, 14.21], [2.55, 2.24, 16.06], [4.2, 7.48, 15.92], [1.05, 4.8, 17.88], [0.74, 0.77, 18.25], [3.4, 2.72, 19.36], [3.87, 6.12, 19.66], [1.22, 1.26, 21.56], [1.66, 4.63, 21.83], [4.31, 6.47, 23.07], [3.88, 2.53, 23.4], [2.09, 5.0, 25.22], [1.65, 1.02, 25.53], [4.33, 2.9, 26.76], [4.76, 6.29, 27.08], [2.13, 1.43, 28.87], [2.52, 4.84, 29.18], [9.89, 2.35, 1.46], [10.31, 6.49, 1.64], [7.64, 4.57, 2.95], [7.17, 1.17, 3.34], [9.88, 6.12, 5.03], [9.42, 2.76, 5.4], [6.77, 0.93, 6.64], [7.21, 4.92, 6.9], [8.98, 2.46, 8.76], [9.44, 6.43, 9.01], [6.78, 4.62, 10.26], [6.32, 1.24, 10.63], [9.09, 6.2, 12.29], [8.61, 2.77, 12.68], [5.83, 0.92, 14.05], [6.59, 4.88, 14.2], [8.1, 2.67, 16.08], [9.05, 6.27, 16.1], [6.52, 4.83, 17.89], [5.9, 0.93, 18.1], [8.65, 2.69, 19.48], [9.0, 6.14, 19.8], [6.33, 1.26, 21.54], [6.75, 4.62, 21.86], [9.43, 6.51, 23.1], [8.98, 2.53, 23.41], [7.21, 5.01, 25.23], [6.76, 1.02, 25.53], [9.44, 2.9, 26.76], [9.88, 6.3, 27.09], [7.24, 1.43, 28.87], [7.63, 4.84, 29.18], [15.0, 2.35, 1.46], [15.42, 6.49, 1.64], [12.76, 4.57, 2.95], [12.28, 1.17, 3.34], [15.0, 6.12, 5.03], [14.53, 2.76, 5.4], [11.88, 0.92, 6.64], [12.33, 4.91, 6.88], [14.09, 2.45, 8.75], [14.53, 6.43, 9.04], [11.89, 4.59, 10.25], [11.42, 1.21, 10.62], [14.09, 6.21, 12.32], [13.59, 2.76, 12.71], [10.92, 0.88, 14.09], [11.45, 5.08, 14.19], [13.35, 3.04, 16.08], [13.97, 6.37, 16.1], [11.41, 4.89, 17.92], [11.03, 0.85, 18.02], [13.63, 2.71, 19.5], [14.06, 6.14, 19.79], [11.43, 1.21, 21.56], [11.86, 4.62, 21.89], [14.55, 6.5, 23.1], [14.11, 2.51, 23.4], [12.32, 5.0, 25.24], [11.87, 1.01, 25.52], [14.55, 2.9, 26.76], [14.99, 6.29, 27.08], [12.35, 1.42, 28.87], [12.74, 4.84, 29.18], [4.12, 4.47, 16.03]]}, "notes_on_the_results": {"doubts": ["For La as an interstitial, or on a site beside an interstitial Hf atom, at the boundary: the two grains differ in potential, which draws its charge to one side, and which a real boundary's space charge would partly screen."]}, "run_times": ["search for forms and paths on the learned potential PET-MAD (325 atoms): 20,671 s on 16 vCPUs (Intel Xeon).", "r²SCAN relaxations of forms, paths and saddles in the DFT code, 76 runs (325 atoms): 26 to 565 s each on one H100.", "search for forms and paths on the learned potential PET-MAD, 19 runs (241 to 325 atoms): 3 to 18,171 s each on 8 vCPUs (AMD EPYC, AMD EPYC 9755, Intel Xeon).", "r²SCAN single point, with a search for lower electronic states, in the DFT code, 13 runs (240 to 325 atoms): 27 to 55 s each on one H100.", "HSE06 stresses of the perfect crystal, for its lattice, in the DFT code (12 atoms): 42 s on 16 vCPUs (AMD EPYC).", "HSE06 single point, with a search for lower electronic states, in the DFT code, 5 runs (241 to 325 atoms): 84 to 166 s each on one H100.", "r²SCAN electronic permittivity of the perfect crystal (12 atoms): 29 s on 16 vCPUs (AMD EPYC).", "DD-PBE0 stresses of the perfect crystal, for its lattice, in the DFT code (12 atoms): 34 s on 16 vCPUs (AMD EPYC).", "DD-PBE0 single point, with a search for lower electronic states, in the DFT code, 5 runs (241 to 325 atoms): 99 to 200 s each on one H100.", "PBEsol stresses of the perfect crystal, for its lattice, in the DFT code (12 atoms): 10 s on 16 vCPUs (AMD EPYC).", "PBEsol single point, with a search for lower electronic states, in the DFT code, 5 runs (241 to 325 atoms): 19 to 31 s each on one H100.", "r²SCAN single point, with a search for lower electronic states, in the DFT code (324 atoms): 44 s on one H200.", "HSE06 single point, with a search for lower electronic states, in the DFT code, 2 runs (240 to 324 atoms): 86 to 144 s each on one H200.", "DD-PBE0 single point, with a search for lower electronic states, in the DFT code, 2 runs (240 to 324 atoms): 99 to 169 s each on one H200.", "PBEsol single point, with a search for lower electronic states, in the DFT code, 2 runs (240 to 324 atoms): 21 to 27 s each on one H200.", "r²SCAN band edges of the perfect crystal (12 atoms): 5 s on 16 vCPUs (AMD EPYC).", "HSE06 band edges of the perfect crystal (12 atoms): 14 s on 16 vCPUs (AMD EPYC).", "DD-PBE0 band edges of the perfect crystal (12 atoms): 16 s on 16 vCPUs (AMD EPYC).", "PBEsol band edges of the perfect crystal (12 atoms): 4 s on 16 vCPUs (AMD EPYC).", "r²SCAN relaxations of forms, paths and saddles in the DFT code, 70 runs (241 atoms): 139 to 2,853 s each on 16 vCPUs (AMD EPYC 9755, Intel Xeon 6975P-C, Intel Xeon Platinum 8259CL, Intel Xeon Platinum 8488C)."]}